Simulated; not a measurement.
{"formula": "Rb2PaNpSe4", "space_group": "P2/m", "property": "band gap", "method": {"name": "HSE06, without phonons or spin–orbit coupling", "program": "dft", "known_error": "In our tests HSE06 left no gap in two magnets that are measured to have one of about 1 eV or more."}, "notes": ["The calculation keeps the crystal's symmetry, so it could miss a gap that needs orbitals or charges to order, or atoms to pair.", "The remaining notes are on the crystal's structure and ground state.", "Few compounds of Pa have been made, so a missing competing phase is likelier than usual.", "A partly filled 5f shell has several states in r²SCAN, and a calculation can end in one that is up to 0.1 eV per atom above the lowest, with another gap and another ranking of the magnetic orders.", "The ground state's moments on protactinium and neptunium are the spins alone, without the orbital moments that spin–orbit coupling brings. The real moments on protactinium and neptunium, and their order, may be quite different, or they may vanish.", "r²SCAN puts the filled 5f levels of protactinium and neptunium too high and the empty ones too low, which can close a gap.", "r²SCAN+rVV10 can give a metal moments that are too large, or that the real one lacks, and can choose the wrong order."], "caution": "Some of these results are doubtful; see the notes after them.", "values": {"band_gap_eV": 0.0}, "structure": {"cell": {"a": 7.39, "b": 4.213, "c": 8.349, "beta": 106.65}, "sites": [["Rb", "1a", 0, 0, 0], ["Rb", "1e", 0.5, 0.5, 0], ["Pa", "1f", 0, 0.5, 0.5], ["Np", "1g", 0.5, 0, 0.5], ["Se", "2m", 0.2323, 0, 0.7043], ["Se", "2n", 0.2596, 0.5, 0.2956]], "relaxed_in": "r²SCAN+rVV10", "starting_structure": "a calculated one from the Alexandria database"}, "ground_state": {"method": "r²SCAN+rVV10", "program": "dft", "energy_above_hull_meV_per_atom": 19, "band_gap_eV": 0.0, "band_gap_with_spin_orbit_eV": 0.0, "magnetic_order": "antiferromagnetic", "kind_of_order_is_decided_in_this_method": false}, "notes_on_the_results": {"notes": ["HSE06's state is the lower of two that were found with the d or f orbitals filled differently, by 18 meV per atom.", "The remaining notes are on the crystal's structure and ground state.", "The magnetic order is undecided, since the lowest states are too close to rank with confidence.", "Spin–orbit coupling takes the ground state's density of states at the Fermi level from 0.33 to 0.43 per eV per atom."]}, "run_times": {"this_property": ["HSE06 single point with band energies, 2 runs (16 atoms, 32 k-points, bands at 8 k-points, spin-polarised): 27 to 47 min each on 32 vCPUs (Intel Xeon).", "PBEsol+U single point, 3 runs (16 atoms, 6 k-points, spin-polarised): 41 s to 6.1 min each on 4 vCPUs (Intel Xeon), summing to 7.7 min.", "PBEsol+U search for the lowest filling of the orbitals (16 atoms, 6 k-points, spin-polarised, light settings): 4.6 min on 4 vCPUs (Intel Xeon).", "Together these used 40 vCPU-hours."]}}